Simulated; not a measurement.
{"subject": "Diffusion of one Ru adatom at a B step (with a triangular microfacet), with Ta in every third site of its edge, of Ru(0001)", "series": ["Ru adatoms at a B step (with a triangular microfacet) of Ru(0001), with a solute in its edge, in which the solute changes"], "substrate": "The cell has Ru₁₀₇Ta and one adatom, in 8.07 × 19.12 Å at 90°, and is 24.6 Å high. It was cut from the hcp crystal (a = 2.691 Å in PBEsol, and r²SCAN+rVV10's c/a of 1.577), with close-packed rows along x, and its lowest 54 atoms are held. The slab is the vicinal (1 0 -1 8) face, whose straight steps have no kinks and lie only four or five rows apart. The added element's arrangement is a chosen model, and wasn't compared with others, such as mixed, clustered or misfitted ones. The clean slab was relaxed in each semilocal method, also from one random shake, which found nothing lower by over 0.02 eV. No other reconstruction was tried, whatever the real face does.", "method": {"PBEsol": "Plane-wave PAW in the DFT code, with a cutoff of 420 eV (the middle of a smooth one), 4 × 2 k-points shifted off Γ, Gaussian smearing of 0.15 eV extrapolated to zero, and a dipole correction. Spin is collinear, with a free moment. Each site and saddle is converged to 0.03 eV/Å on DFT's own forces, and each saddle's DFT curvature along its path is negative or nearly zero, unless a doubt says otherwise. Forces had an SCF tolerance of 1e-6 eV an atom, which is looser than the default. Each energy had the default, and the program's search for lower electronic states. In a magnetic slab that search keeps the order of the slab's moments.", "r²SCAN+rVV10": "Converged in the same way at its own lattice constant (+0.2%), with a cutoff of 450 eV. Its points began at PBEsol's, and it had no search of its own for other sites or paths.", "RPBE": "Converged in the same way at its own lattice constant (+1.6%), with a cutoff of 420 eV. Its points began at PBEsol's, and it had no search of its own for other sites or paths.", "search": "The learned potential PET-MAD-S v1.6.0 and then PET-OMAD-S v1.0.0, corrected to this case's 60 PBEsol points, proposed the structures. From 31 unlike places it found 16 sites and traced 12 paths between sites, and 6 exchanges with one surface atom, of which DFT followed the lowest if it came within about 0.6 eV of the hops. Every energy here is DFT's, but which sites a saddle joins, and the stability of each point in other directions, rest on that corrected potential.", "left_out": "The energies have no zero-point or thermal part, and no spin–orbit coupling. The cell is neutral, and the surface has no defects but those named."}, "known_errors": ["Against 5 measured barriers along steps, r²SCAN+rVV10's median error is 35% (0.27 eV), and against 10 measured Ehrlich–Schwoebel barriers it is 0.15 eV (120% of their mean size), with 0.68 eV the worst. PBEsol's are 39% and 136%, and RPBE's 30% and 98%. Always guessing the median measured value would err by 18% and 0.05 eV (44%), so both miss our marks. It was noticed afterwards that one measured descent probably counts from a trap at the step's brink. Counted so, r²SCAN+rVV10's median error falls to 0.10 eV (85%), which still misses. Real steps have kinks, at which descent can be easier. On flat faces, mostly of metals, r²SCAN+rVV10's barriers have a median error of 26% against 87 measurements, which misses our mark of 20%.", "Against 26 measured adsorption energies of metal atoms, nearly all on metals, r²SCAN+rVV10's median error is 26% (0.53 eV; always guessing the measured median gives 15%), and it binds too strongly in 21. That misses our mark of 10%.", "A harder search from other starts, begun on another potential, was made for 7 random cases of this sort (1 slower one had not ended, and may do worse). It changed none of 27 barriers by over 0.03 eV, and 1 more had a value in only one of the searches. Rearranged structures are only met by chance, and it met one over 0.1 eV below the usual search's lowest in none of those cases.", "In 4 random cases at steps, one more layer with a finer k-mesh and more vacuum changed barriers by a mean of 0.02 eV (4% of their mean size) and at most 0.05 eV, and adsorption energies by a mean of 0.01 eV (1% or less of their mean size) and at most 0.01 eV. It changed one case's Ehrlich–Schwoebel barriers by more, from +0.09 to -0.06 eV by a hop, and from -0.07 to -0.16 by exchange. Wider terraces weren't tried. "], "meanings": "An adsorption energy is from the clean slab and the free atom, and is negative where the atom binds. The terrace's hop runs along the step, between the first and second rows behind the edge's own. A barrier for descending counts from the lowest site at the brink, or from the terrace's if the brink has none. An Ehrlich–Schwoebel barrier is the descent's saddle less that of the terrace's hop. In an exchange the adatom takes the place of an atom of the edge, and pushes it out to the step's foot. Exchange on the terrace and along the foot isn't covered, though on some (100) faces it is the terrace's easier move.", "doubts": ["Some of these results are doubtful; see the notes after them."], "energies_eV": {"barrier for hopping along the step's foot": {"PBEsol": 0.761, "r²SCAN+rVV10": 0.706, "RPBE": 0.668}, "barrier for descending by a hop": {"PBEsol": 1.066, "r²SCAN+rVV10": 0.932, "RPBE": 0.827}, "barrier for descending by exchange": {"PBEsol": 0.576, "r²SCAN+rVV10": 0.604, "RPBE": 0.652}, "energy at the step's foot, from the terrace": {"PBEsol": -0.711, "r²SCAN+rVV10": -0.633, "RPBE": -0.543}, "adsorption energy at the step's foot": {"PBEsol": -6.965, "r²SCAN+rVV10": -5.885, "RPBE": -5.341}}, "agreement_between_methods": ["The barrier for hopping along the step's foot spans 0.093 eV among these 3 methods, or 13% of their mean size.", "The adsorption energy at the step's foot spans 1.624 eV among these 3 methods, or 27% of their mean size.", "Of descent by a hop and descent by exchange, descent by exchange is lower in PBEsol, r²SCAN+rVV10 and RPBE.", "They agree on the sign of each energy that more than one of them gives."], "rates_per_second": {"about": "At 25, 100, 250 and 400 °C, for crossing one copy of that saddle from the site that its barrier counts from, by transition-state theory with no tunnelling or recrossing. Every method takes PBEsol's prefactors, which treat the adatom alone, on a held slab, as a quantum harmonic oscillator. The prefactors haven't been checked against measurements, and an error of 0.1 eV in a barrier changes a rate 49-fold at 25 °C and 5.6-fold at 400 °C.", "hopping on the terrace": {"prefactor": "3.8e12, 3.8e12, 3.8e12, 3.8e12 (from vibrations of 3.6, 3.8 and 6.6 THz at the site, and 3.8 and 6.4 THz across the saddle)", "PBEsol": "1.3e-1, 6.5e1, 7.9e4, 4.1e6", "r²SCAN+rVV10": "3.0e2, 3.2e4, 6.6e6, 1.3e8", "RPBE": "2.9e0, 7.9e2, 4.7e5, 1.6e7", "fastest_over_slowest": "2.3e3, 4.9e2, 83, 31"}, "hopping along the step's foot": {"prefactor": "1.9e12, 1.9e12, 1.9e12, 1.9e12 (from vibrations of 2.7, 3.2 and 6.0 THz at the site, and 4.9 and 5.6 THz across the saddle)", "PBEsol": "2.6e-1, 9.9e1, 8.8e4, 3.8e6", "r²SCAN+rVV10": "2.2e0, 5.5e2, 3.0e5, 9.7e6", "RPBE": "9.6e0, 1.8e3, 6.9e5, 1.9e7", "fastest_over_slowest": "37, 18, 7.9, 5"}, "descending by a hop": {"prefactor": "3.1e12, 3.0e12, 3.0e12, 3.0e12 (from vibrations of 3.3, 3.4 and 6.8 THz at the site, and 3.8 and 6.6 THz across the saddle)", "PBEsol": "2.9e-6, 1.2e-2, 1.6e2, 3.2e4", "r²SCAN+rVV10": "5.4e-4, 7.9e-1, 3.2e3, 3.2e5", "RPBE": "3.2e-2, 2.1e1, 3.3e4, 1.9e6", "fastest_over_slowest": "1.1e4, 1.7e3, 2.0e2, 62"}, "descending by exchange": {"prefactor": "3.8e12, 3.8e12, 3.8e12, 3.8e12 (assumed to be that for hopping on the terrace, so these rates may be tenfold off or more)", "PBEsol": "7.0e2, 6.3e4, 1.1e7, 1.8e8", "r²SCAN+rVV10": "2.4e2, 2.6e4, 5.7e6, 1.1e8", "RPBE": "3.6e1, 5.9e3, 2.0e6, 5.0e7", "fastest_over_slowest": "19, 11, 5.4, 3.7"}}, "sites_and_saddles_in_PBEsol": {"terrace site": {"nearest_neighbours_A": "1 Ru at 2.35, 2 Ru at 2.36", "distance_beyond_the_edge's_row_A": -3.75, "height_over_the_edge's_row_A": 1.7, "most_displaced_atom_of_the_slab": "Ru, by 0.20 Å", "adatom's_Bader_charge_e": -0.05, "adatom's_Hirshfeld_moment_muB": 0.0, "change_in_the_work_function_eV": -0.25, "atoms_around_the_adatom_A": "Ru 0.00 0.00 0.00; Ru 0.00 2.02 -1.20; Ru -1.45 -0.50 -1.79; Ru 1.45 -0.50 -1.79; Ru -2.67 1.85 -1.29; Ru 2.68 1.85 -1.29; Ru 0.00 -2.69 -2.34; Ru 0.00 0.81 -3.64"}, "saddle on the terrace": {"nearest_neighbours_A": "1 Ru at 2.29, 1 Ru at 2.33, 1 Ru at 2.67", "distance_beyond_the_edge's_row_A": -3.28, "height_over_the_edge's_row_A": 1.79, "most_displaced_atom_of_the_slab": "Ru, by 0.22 Å", "adatom's_Bader_charge_e": -0.06, "adatom's_Hirshfeld_moment_muB": 0.0, "change_in_the_work_function_eV": -0.25, "adatom's_rough_share_of_the_motion_along_the_path": 0.89, "atoms_around_the_adatom_A": "Ru 0.00 0.00 0.00; Ru -0.54 -0.98 -1.99; Ru 0.97 1.57 -1.42; Ru -1.80 1.41 -1.39; Ru 2.24 -0.85 -1.98; Ru -0.46 3.64 -1.00; Ru -3.16 -0.86 -2.01; Ru 0.90 0.38 -3.83; Ru 0.89 -3.13 -2.54; Ru 3.66 1.40 -1.51"}, "site at the brink": {"energy_over_the_terrace_site_eV": -0.045, "nearest_neighbours_A": "1 Ta at 2.39, 2 Ru at 2.39", "distance_beyond_the_edge's_row_A": -1.45, "height_over_the_edge's_row_A": 1.76, "most_displaced_atom_of_the_slab": "Ta, by 0.13 Å", "adatom's_Bader_charge_e": -0.3, "adatom's_Hirshfeld_moment_muB": 0.0, "change_in_the_work_function_eV": -0.19, "atoms_around_the_adatom_A": "Ru 0.00 0.00 0.00; Ta 0.00 2.00 -1.31; Ru 1.45 -0.45 -1.85; Ru -1.45 -0.45 -1.85; Ru 2.72 1.82 -1.38; Ru -2.72 1.82 -1.38; Ru 0.00 -2.65 -2.39; Ru 0.00 0.86 -3.67"}, "saddle of the descent by a hop": {"energy_over_the_terrace_site_eV": 1.021, "nearest_neighbours_A": "1 Ru at 2.25, 1 Ta at 2.34", "distance_beyond_the_edge's_row_A": 0.97, "height_over_the_edge's_row_A": 1.6, "most_displaced_atom_of_the_slab": "Ta, by 0.11 Å", "adatom's_Bader_charge_e": -0.3, "adatom's_Hirshfeld_moment_muB": 0.39, "cell's_moment_muB": 0.39, "change_in_the_work_function_eV": -0.13, "adatom's_rough_share_of_the_motion_along_the_path": 0.96, "atoms_around_the_adatom_A": "Ru 0.00 0.00 0.00; Ru 1.29 -0.58 -1.75; Ta -1.57 -0.51 -1.66; Ru -0.16 -2.78 -2.24; Ru -0.15 0.78 -3.54; Ru 3.82 -0.60 -1.79"}, "saddle of the descent by exchange": {"energy_over_the_terrace_site_eV": 0.531, "nearest_neighbours_A": "1 Ta at 2.31, 2 Ru at 2.47", "distance_beyond_the_edge's_row_A": -0.57, "height_over_the_edge's_row_A": 1.09, "most_displaced_atom_of_the_slab": "Ta, by 1.35 Å, with its neighbours 1 Ru at 2.31, 2 Ru at 2.48, 1 Ru at 2.71 Å", "adatom's_Bader_charge_e": -0.33, "adatom's_Hirshfeld_moment_muB": 0.0, "change_in_the_work_function_eV": -0.14, "adatom's_rough_share_of_the_motion_along_the_path": 0.54, "atoms_around_the_adatom_A": "Ru 0.00 0.00 0.00; Ta 0.00 2.21 -0.69; Ru 1.43 -1.43 -1.43; Ru -1.43 -1.43 -1.42; Ru -2.68 0.79 -0.90; Ru 2.68 0.79 -0.90; Ru 0.00 -0.14 -3.21; Ru -1.39 2.16 -2.74; Ru 1.39 2.16 -2.74; Ru 0.00 -3.68 -1.95"}, "site at the step's foot": {"energy_over_the_terrace_site_eV": -0.711, "nearest_neighbours_A": "1 Ru at 2.46, 1 Ru at 2.51, 1 Ta at 2.57, 1 Ru at 2.59, 1 Ru at 2.70", "distance_beyond_the_edge's_row_A": 2.25, "height_over_the_edge's_row_A": 0.01, "most_displaced_atom_of_the_slab": "Ta, by 0.14 Å", "adatom's_Bader_charge_e": -0.26, "adatom's_Hirshfeld_moment_muB": 0.0, "change_in_the_work_function_eV": -0.02, "atoms_around_the_adatom_A": "Ru 0.00 0.00 0.00; Ru 1.23 -2.07 -0.50; Ru -0.12 -0.86 -2.36; Ta -1.56 -1.99 -0.45; Ru 1.22 1.40 -1.80; Ru -1.48 1.37 -1.79; Ru 2.56 -0.83 -2.28; Ru -2.86 -0.84 -2.29; Ru -0.14 3.72 -1.33; Ru -0.15 1.14 -4.03"}, "saddle along the step's foot": {"energy_over_the_terrace_site_eV": 0.05, "nearest_neighbours_A": "1 Ta at 2.33, 1 Ru at 2.40", "distance_beyond_the_edge's_row_A": 2.24, "height_over_the_edge's_row_A": 0.02, "most_displaced_atom_of_the_slab": "Ta, by 0.24 Å", "adatom's_Bader_charge_e": -0.23, "adatom's_Hirshfeld_moment_muB": 0.0, "change_in_the_work_function_eV": -0.05, "adatom's_rough_share_of_the_motion_along_the_path": 0.91, "atoms_around_the_adatom_A": "Ru 0.00 0.00 0.00; Ta 0.00 -2.30 -0.38; Ru 0.00 1.45 -1.91; Ru -1.34 -0.82 -2.25; Ru 1.34 -0.82 -2.25; Ru -2.73 -2.17 -0.49; Ru 2.73 -2.17 -0.49; Ru -2.69 1.43 -1.85; Ru 2.69 1.43 -1.85"}}, "clean_surface": {"work_function_eV": {"PBEsol": 4.76, "r²SCAN+rVV10": 4.73, "RPBE": 4.46}, "largest_Hirshfeld_moment_of_an_atom_muB": {"PBEsol": 0.0, "r²SCAN+rVV10": 0.93, "RPBE": 0.0}}, "free_atom": {"moment_muB": {"PBEsol": 4.0, "r²SCAN+rVV10": 4.0, "RPBE": 4.0}}, "notes_on_the_results": {"doubts": ["For the terrace site, saddle on the terrace, site at the step's foot and saddle along the step's foot, the program warned in r²SCAN+rVV10 that it couldn't confirm the electronic state as the lowest.", "The clean slab is magnetic in r²SCAN+rVV10 (up to 0.93 μB on an atom), but not in PBEsol and RPBE. That magnetism may be an error of the functional, which its values then carry."]}, "run_times": ["r²SCAN+rVV10 relaxation of a bulk metal in the DFT code (2 atoms): 12 s on 8 vCPUs (AMD EPYC).", "r²SCAN+rVV10 relaxation of a clean slab (108 atoms): 353 s on one H100.", "PBEsol relaxation of a bulk metal in the DFT code (2 atoms): 8 s on 8 vCPUs (AMD EPYC).", "PBEsol relaxation of a clean slab, 2 runs (108 atoms): 22 to 38 s each on one H100.", "search for sites and paths on the learned potential PET-MAD-S v1.6.0 (109 atoms): 852 s on 8 vCPUs (AMD EPYC).", "PBEsol single points that steer the search in the DFT code, 15 runs (109 atoms): 14 to 32 s each on one H100.", "search for sites and paths on the learned potential PET-OMAD-S v1.0.0, corrected to the DFT points so far, 5 runs (109 atoms): 269 to 640 s each on 8 vCPUs (AMD EPYC, Intel Xeon).", "PBEsol points that settle a minimum, and its search for lower states, in the DFT code, 3 runs (109 atoms): 46 to 57 s each on one H100.", "PBEsol points that settle a saddle, and its search for lower states, in the DFT code, 7 runs (109 atoms): 58 to 168 s each on one H100.", "PBEsol single point of a clean slab, with the search for lower states, in the DFT code (108 atoms): 32 s on one H100.", "PBEsol states of a free atom in the DFT code (1 atoms): 14 s on 8 vCPUs (AMD EPYC).", "PBEsol single points for the adatom's vibrations in the DFT code, 6 runs (109 atoms): 27 to 52 s each on one H100.", "r²SCAN+rVV10 single point of a clean slab, with the search for lower states, in the DFT code (108 atoms): 259 s on one H100.", "r²SCAN+rVV10 states of a free atom in the DFT code (1 atoms): 40 s on 8 vCPUs (AMD EPYC).", "r²SCAN+rVV10 points that settle a minimum, and its search for lower states, in the DFT code, 3 runs (109 atoms): 299 to 600 s each on one H100.", "r²SCAN+rVV10 points that settle a saddle, and its search for lower states, in the DFT code, 7 runs (109 atoms): 207 to 641 s each on one H100.", "RPBE relaxation of a bulk metal in the DFT code (2 atoms): 8 s on 8 vCPUs (AMD EPYC).", "RPBE relaxation of a clean slab, 2 runs (108 atoms): 25 to 39 s each on one H100.", "RPBE single point of a clean slab, with the search for lower states, in the DFT code (108 atoms): 33 s on one H100.", "RPBE states of a free atom in the DFT code (1 atoms): 16 s on 8 vCPUs (AMD EPYC).", "RPBE points that settle a minimum, and its search for lower states, in the DFT code, 3 runs (109 atoms): 55 to 65 s each on one H100.", "RPBE points that settle a saddle, and its search for lower states, in the DFT code, 7 runs (109 atoms): 58 to 85 s each on one H100."]}